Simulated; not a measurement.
{"property": "binding energies and charge levels of a defect pair", "host": "4H-SiC", "formula": "SiC", "space_group": "P6_3mc", "defect": "O on a site of C next to O on a site of C", "symbol": "O_C–O_C", "method": "The defects' values and the gaps are calculated by DFT, and not measured. The main ones are the hybrid HSE06's, with r²SCAN's beside them where those were obtained. The program is the DFT code, a plane-wave PAW code, at 420 eV, with one mean-value k-point in each supercell. In every functional the cell is held at r²SCAN's lattice, and the host's sites and the distances between them are r²SCAN's. At each charge r²SCAN relaxed many starts in the small cell (sites, bonds made or broken, spins and random moves), and the best of those in the main cell. HSE06 then relaxed the best few at the charges that might be stable, with further starts where a carrier might settle on one atom. In the main cell the lowest states' energies add r²SCAN's change from that k-point to a 2×2×2 mesh. Charged cells have Kumagai and Oba's correction (Phys. Rev. B 89, 195205), by our own code, with the static permittivity. Band edges are the perfect crystal's in the same functional, a hybrid's from a coarse mesh plus r²SCAN's change to a fine one, and they aren't shifted to the measured gap. As a check of the size, r²SCAN's lowest structures were relaxed again in the large cell. There is no spin–orbit coupling, dispersion term or vibrational energy. Each run's spin is collinear and fixed. Open shells with no net spin were tried only on dangling bonds in a covalent crystal, or where some moments had turned over by themselves. Holes on separate anions were mostly tried only with parallel spins, so their net spin is undecided.", "known_error": "Against 60 measured levels of pairs, most of them in Si and none a deep one in an oxide, this method's HSE06 missed by 0.09 eV on average and by at most 0.42, so close levels or spins may be in the wrong order, and 14 of the 60 came out metastable or at or beyond a band's edge. Against 18 measured binding energies HSE06 missed by 0.21 eV on average and by at most 0.74, nearly always binding too strongly. Other functionals' values weren't checked against measurements. Levels in wide-gap oxides and nitrides are probably less sure, since they move with the share of exact exchange. The large cell moved about 95% of r²SCAN's levels and bindings by 0.09 eV or less, though it tends to move a layered host's further. Searching 61 defects again, with three times the random moves, found a lower state in HSE06 for 5 of them, by 0.2 to 0.5 eV, and at 7 of 183 stable charges.", "definitions": "The two parts are nearest neighbours of their kinds of site, and an interstitial lies beside its partner or on an atom beside it. A binding energy is the separate parts' energy less the pair's, so it's positive where they attract. At a fixed charge the parts share it in the cheapest way that their counted states allow, which may leave a hole (h⁺) or an electron (e⁻) to the crystal. At a given Fermi level each has its own stable charge, and electrons come and go at that level. A neutral defect is the lowest of its neutral state and its charged ones with their carriers given to the crystal, at the band's edge or self-trapped. Each charge has the lowest sites, shape and spin that were found for it, so a level may join states on unlike sites. Levels are thermodynamic. Stable charges, structures and unlabelled values are HSE06's. A level at or just beyond an edge is of a localised state, and may lie inside the real gap, above all where HSE06's is too narrow. Another functional's values are for the same charges, from its own valence band, and may lie outside its own gap. They're left out where no such state was obtained in it, or its lowest isn't counted. A state isn't counted if a carrier has over 30% of its weight spread on the far half of the atoms, so shallow, hydrogen-like levels are missing, and such a donor or acceptor shows as charged across the gap. Nor is one in which the host breaks down at an extreme charge, by joining its anions with more holes than the parts bring or by further atoms leaving their sites, though most that have a milder charge's shape do count, as do most pairs with v_O at +2. Such states weren't searched in full. A state's energy is its cell's less the perfect cell's, with its electrons exchanged at the valence band's top and no reservoir for its atoms. Its nearest atoms are in Å from its middle. An atom's moment is the spin in its share of the cell, which can be a neighbour's dangling bond's. A small v is a vacancy.", "notes_with_values_in_HSE06_unless_they_name_another_method": ["Some of these results are doubtful; see the notes after them."], "band_gap_eV": {"HSE06": 3.14, "r2SCAN": 2.6}, "binding_energies": {"at_fixed_charge": [{"reaction": "O_C(+2) + O_C(+2) → O_C–O_C(+4)", "binding_eV": {"HSE06": -1.59, "r2SCAN": -1.59, "r2SCAN_in_the_large_cell": -1.58}}, {"reaction": "O_C(+1) + O_C(+1) → O_C–O_C(+2)", "binding_eV": {"HSE06": 1.38, "r2SCAN": 1.27, "r2SCAN_in_the_large_cell": 1.28}}, {"reaction": "O_C(0) + O_C(0) → O_C–O_C(0)", "binding_eV": {"HSE06": 1.33, "r2SCAN": 1.32, "r2SCAN_in_the_large_cell": 1.28}}, {"reaction": "O_C(0) + O_C(0) + e⁻ → O_C–O_C(-1)", "binding_eV": {"HSE06": 1.4}}], "by_fermi_level_in_HSE06": [{"fermi_level": "the valence band's top", "reaction": "O_C(+2) + O_C(+2) → O_C–O_C(+4)", "binding_eV": {"HSE06": -1.59}}, {"fermi_level": "mid-gap", "reaction": "O_C(+2) + O_C(+2) + 2 e⁻ → O_C–O_C(+2)", "binding_eV": {"HSE06": 0.29}}, {"fermi_level": "the conduction band's bottom", "reaction": "O_C(0) + O_C(0) + e⁻ → O_C–O_C(-1)", "binding_eV": {"HSE06": 1.4}}], "between_neutral_defects_in_HSE06": {"binding_eV": {"HSE06": 1.33}, "with_their_carriers_in_the_crystal": []}}, "stable_charges_in_HSE06": [4, 2, 0, -1], "charge_transition_levels": [{"transition": "(+4/+2)", "above_valence_band_eV": {"HSE06": 0.63, "r2SCAN": 0.26, "r2SCAN_in_the_large_cell": 0.25}, "below_conduction_band_in_HSE06_eV": 2.51}, {"transition": "(+2/0)", "above_valence_band_eV": {"HSE06": 2.36, "r2SCAN": 1.94, "r2SCAN_in_the_large_cell": 1.96}, "below_conduction_band_in_HSE06_eV": 0.78}, {"transition": "(0/-1)", "above_valence_band_eV": {"HSE06": 3.07, "r2SCAN": 2.58, "r2SCAN_in_the_large_cell": 2.6}, "below_conduction_band_in_HSE06_eV": 0.07}], "levels_of_metastable_charges_between": [{"transition": "(+4/+3)", "above_valence_band_eV": {"HSE06": 1.13, "r2SCAN": 0.69}, "below_conduction_band_in_HSE06_eV": 2.01}, {"transition": "(+3/+2)", "above_valence_band_eV": {"HSE06": 0.12, "r2SCAN": -0.17}, "below_conduction_band_in_HSE06_eV": 3.02}, {"transition": "(+2/+1)", "above_valence_band_eV": {"HSE06": 2.53, "r2SCAN": 2.07}, "below_conduction_band_in_HSE06_eV": 0.61}, {"transition": "(+1/0)", "above_valence_band_eV": {"HSE06": 2.19, "r2SCAN": 1.82}, "below_conduction_band_in_HSE06_eV": 0.95}], "parts_alone": {"O_C": {"stable_charges_in_HSE06": [2, 1, 0], "charge_transition_levels": [{"transition": "(+2/+1)", "above_valence_band_eV": {"HSE06": 2.12, "r2SCAN": 1.69, "r2SCAN_in_the_large_cell": 1.68}, "below_conduction_band_in_HSE06_eV": 1.02}, {"transition": "(+1/0)", "above_valence_band_eV": {"HSE06": 2.33, "r2SCAN": 1.97, "r2SCAN_in_the_large_cell": 1.96}, "below_conduction_band_in_HSE06_eV": 0.81}]}}, "states": [{"method": "HSE06, with r²SCAN's change to the finer mesh in its energy", "charge": 4, "stable_for_fermi_levels_eV": [0.0, 0.63], "net_spin_μB": 0, "structure": "One O lies on a 4-fold site of C, with 4 Si at 1.81 to 2.30 Å. One O lies on a 4-fold site of C, with 4 Si at 1.81 to 2.32 Å. Those two atoms are 2.76 Å apart.", "energy_eV": {"HSE06": -634.165}, "of_which_Kumagai_Oba_correction_eV": 2.514, "nearest_atoms": ["O -1.38 0.00 0.00", "O 1.38 0.00 0.00", "Si 0.00 0.96 0.67", "Si 1.54 -1.84 0.69", "Si -1.53 -1.84 0.69", "Si 1.54 0.03 -1.98", "Si -1.53 0.03 -1.98", "Si -3.29 1.06 0.74", "Si 3.30 1.06 0.74"], "next_state_found": {"method": "HSE06, with r²SCAN's change to the finer mesh in its energy", "higher_by_eV": {"HSE06": 0.09}, "net_spin_μB": 0, "structure": "One O lies on a 4-fold site of C, with 4 Si at 1.84 to 2.11 Å. One O lies on a 4-fold site of C, with 3 Si at 1.78 to 1.94 Å. Those two atoms are 2.76 Å apart."}}, {"method": "HSE06, with r²SCAN's change to the finer mesh in its energy", "charge": 3, "stable_for_fermi_levels_eV": null, "net_spin_μB": 1, "structure": "One O lies on a 4-fold site of C, with 3 Si at 1.86 to 1.87 Å. One O lies 0.46 Å from a 4-fold site of C, with 3 Si at 1.77 to 1.86 Å. Those two atoms are 2.95 Å apart. Its largest moments, in μB, are 0.28 on Si, 0.20 on Si and 0.11 on O.", "energy_eV": {"HSE06": -633.033}, "of_which_Kumagai_Oba_correction_eV": 1.431}, {"method": "HSE06, with r²SCAN's change to the finer mesh in its energy", "charge": 2, "stable_for_fermi_levels_eV": [0.63, 2.36], "net_spin_μB": 0, "structure": "One O lies 0.32 Å from a 4-fold site of C, with 3 Si at 1.85 to 1.86 Å. One O lies 0.70 Å from a 4-fold site of C, with 3 Si at 1.80 to 1.83 Å. Those two atoms are 2.82 Å apart. Of the host's other atoms, these have drawn together: Si–Si from 3.08 to 2.37 Å.", "energy_eV": {"HSE06": -632.908}, "of_which_Kumagai_Oba_correction_eV": 0.663, "nearest_atoms": ["O 1.40 -0.10 0.08", "O -1.40 0.10 -0.08", "Si -1.12 -1.34 0.95", "Si -1.84 -0.20 -1.80", "Si -1.85 1.64 0.80", "Si 1.21 -0.23 -1.75", "Si 2.75 -1.14 0.81", "Si 1.21 1.59 0.81", "C -0.32 2.45 0.18"], "next_state_found": {"method": "HSE06, with r²SCAN's change to the finer mesh in its energy", "higher_by_eV": {"HSE06": 0.17}, "net_spin_μB": 0, "structure": "One O lies 0.62 Å from a 4-fold site of C, with 3 Si at 1.80 to 1.81 Å. One O lies 0.30 Å from a 4-fold site of C, with 3 Si at 1.85 to 1.86 Å. Those two atoms are 2.88 Å apart. Of the host's other atoms, these have drawn together: Si–Si from 3.08 to 2.36 Å."}}, {"method": "HSE06, with r²SCAN's change to the finer mesh in its energy", "charge": 1, "stable_for_fermi_levels_eV": null, "net_spin_μB": 1, "structure": "One O lies 0.39 Å from a 4-fold site of C, with 3 Si at 1.81 to 1.87 Å. One O lies between the sites, with 2 Si at 1.68 to 1.71 Å. A 4-fold site of C is empty, 3.41 Å from the O and 1.04 Å from the O. Those two atoms are 2.52 Å apart. Of the host's other atoms, these have drawn together: Si–Si from 3.08 to 2.36 Å. Its largest moments, in μB, are 0.38 on Si.", "energy_eV": {"HSE06": -630.379}, "of_which_Kumagai_Oba_correction_eV": 0.166}, {"method": "HSE06, with r²SCAN's change to the finer mesh in its energy", "charge": 0, "stable_for_fermi_levels_eV": [2.36, 3.07], "net_spin_μB": 0, "structure": "One O lies 0.46 Å from a 4-fold site of C, with 3 Si at 1.78 to 1.88 Å. One O lies between the sites, with 2 Si at 1.67 to 1.72 Å. A 4-fold site of C is empty, 3.48 Å from the O and 1.35 Å from the O. Those two atoms are 2.37 Å apart. Of the host's other atoms, these have drawn together: Si–Si from 3.08 to 2.33 Å.", "energy_eV": {"HSE06": -628.191}, "of_which_Kumagai_Oba_correction_eV": 0, "nearest_atoms": ["O 1.92 -0.08 -0.23", "O -0.36 0.31 0.29", "Si -0.65 -1.27 0.76", "Si -1.38 1.65 0.60", "Si 3.15 -1.10 0.55", "Si 1.55 -0.21 -2.01", "Si -2.97 -1.24 0.59", "Si -1.65 -0.29 -1.92", "Si 1.50 1.59 0.54", "C 0.06 2.60 -0.09"], "next_state_found": {"method": "HSE06, with r²SCAN's change to the finer mesh in its energy", "higher_by_eV": {"HSE06": 0.22}, "net_spin_μB": 0, "structure": "One O lies 0.87 Å from a 4-fold site of C, with 2 Si at 1.65 to 1.71 Å. One O lies 0.49 Å from a 4-fold site of C, with 3 Si at 1.80 to 1.84 Å. Those two atoms are 3.98 Å apart. Of the host's other atoms, these have drawn together: Si–Si from 3.08 to 2.48 Å."}}, {"method": "HSE06, with r²SCAN's change to the finer mesh in its energy", "charge": -1, "stable_for_fermi_levels_eV": [3.07, 3.14], "net_spin_μB": 1, "structure": "One O lies 0.55 Å from a 4-fold site of C, with 3 Si at 1.74 to 1.92 Å and 1 O at 2.26 Å. One O lies between the sites, with 3 Si at 1.66 to 1.92 Å. A 4-fold site of C is empty, 3.58 Å from the O and 1.60 Å from the O. Those two atoms are 2.26 Å apart. Of the host's other atoms, these have drawn together: Si–Si from 3.08 to 2.35 Å. Its largest moments, in μB, are 0.23 on Si, 0.13 on Si and 0.11 on Si.", "energy_eV": {"HSE06": -625.118}, "of_which_Kumagai_Oba_correction_eV": 0.147, "nearest_atoms": ["O 1.90 -0.10 -0.30", "O -0.22 0.30 0.37", "Si -0.67 -1.25 0.78", "Si -3.01 -1.06 0.59", "Si 3.06 -1.09 0.52", "Si 1.46 -0.20 -2.03", "Si -1.64 1.50 0.53", "Si -1.74 -0.21 -1.91", "Si 1.25 1.52 0.52", "C -0.16 2.58 -0.10", "C -0.16 -1.15 2.57"], "next_state_found": {"method": "HSE06", "higher_by_eV": {"HSE06": 0.52}, "net_spin_μB": 1, "structure": "One O lies 0.48 Å from a 4-fold site of C, with 3 Si at 1.79 to 1.85 Å. One O lies 0.88 Å from a 4-fold site of C, with 3 Si at 1.66 to 2.16 Å. Those two atoms are 4.01 Å apart. Of the host's other atoms, these have drawn together: Si–Si from 3.08 to 2.48 Å. Its largest moments, in μB, are 0.10 on Si."}}, {"method": "HSE06, with r²SCAN's change to the finer mesh in its energy", "charge": -2, "stable_for_fermi_levels_eV": null, "net_spin_μB": 0, "structure": "One O lies 0.59 Å from a 4-fold site of C, with 3 Si at 1.72 to 1.97 Å and 1 O at 2.24 Å. One O lies between the sites, with 3 Si at 1.66 to 1.97 Å. A 4-fold site of C is empty, 3.61 Å from the O and 1.65 Å from the O. Those two atoms are 2.24 Å apart. Of the host's other atoms, these have drawn together: Si–Si from 3.08 to 2.32 Å.", "energy_eV": {"HSE06": -621.809}, "of_which_Kumagai_Oba_correction_eV": 0.604}], "search": {"charges_tried": [-4, -3, -2, -1, 0, 1, 2, 3, 4, 5, 6], "r2SCAN_relaxations_in_the_small_cell": 681, "r2SCAN_relaxations_in_the_main_cell": 63, "HSE06_relaxations": 26}, "host_crystal": {"lattice": "relaxed in r²SCAN", "primitive_cell_Å": ["3.0775 0.0000 0.0000", "-1.5388 2.6652 0.0000", "0.0000 0.0000 10.0765"], "atoms_Å": ["Si 0.0000 0.0000 10.0762", "Si 0.0000 0.0000 5.0380", "Si 0.0000 1.7768 2.5194", "Si 1.5388 0.8884 7.5577", "C 0.0000 0.0000 1.8885", "C 0.0000 0.0000 6.9268", "C 0.0000 1.7768 4.4143", "C 1.5388 0.8884 9.4526"], "static_permittivity_in_r2SCAN_xx_yy_zz": [9.7, 9.7, 10.4], "supercells": {"small": {"atoms": 96, "nearest_image_Å": 10.7}, "main": {"atoms": 160, "nearest_image_Å": 12.3, "matrix": [[0, 4, 0], [2, -1, -1], [-5, -2, 0]], "k_point": [0.188, 0.145, 0.25]}, "large": {"atoms": 320, "nearest_image_Å": 15.9}}}, "notes_on_the_results": {"notes_with_values_in_HSE06_unless_they_name_another_method": ["O_C–O_C(+4) has a charge correction of 2.5 eV, so its energy is less sure."]}, "run_times": ["search of many r²SCAN relaxations, four at a time, in the small cell, 13 runs (96 atoms): 462 to 1,537 s each on 16 vCPUs (AMD EPYC, Intel Xeon).", "r²SCAN relaxation, in the main cell, 64 runs: 22 to 130 s each on 8 vCPUs (AMD EPYC, Intel Xeon).", "HSE06 band edges, in the primitive cell (8 atoms): 8 s on 32 vCPUs (AMD EPYC).", "r²SCAN band edges, in the primitive cell, 2 runs (8 atoms): 6 to 10 s each on 32 vCPUs (AMD EPYC).", "HSE06 relaxation, in the main cell, 27 runs: 5 to 11 s each on one H100.", "r²SCAN single point, in the main cell on 2×2×2 k-points, 38 runs: 27 to 103 s each on 16 vCPUs (AMD EPYC, Intel Xeon).", "r²SCAN single point, in the main cell, 15 runs: 22 to 50 s each on 8 vCPUs (AMD EPYC).", "r²SCAN relaxation, in the large cell: 31 s on 32 vCPUs (AMD EPYC).", "r²SCAN relaxation, in the large cell, 5 runs: 4 to 7 s each on one H100."]}